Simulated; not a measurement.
{"formula": "Ba3Zr2S7", "space_group": "P4_2/mnm", "property": "relaxed structure and ground state", "method": {"name": "B3LYP", "program": "dft", "in_general": "The crystal is relaxed with density functional theory in a plane-wave PAW code, using B3LYP, a hybrid functional that was fitted to molecules, with a fifth of exact exchange, with spin. DFT starts from a learned potential's guess (PET-MAD or PET-OMat) where that lies near the starting structure, and from the starting structure too where the guess goes far. A few collinear magnetic orders are tried wherever a moment survives, and the relaxation keeps the starting symmetry unless such an order lowers it. All this is at 0 K, for perfectly ordered crystals, without zero-point energy, spin–orbit coupling, a Hubbard U or long-range dispersion forces. Here r²SCAN relaxes each crystal first and searches its magnetic orders. B3LYP then relaxes it again on a coarser k-mesh, and its energy is corrected to the usual mesh by the change that r²SCAN shows between the two. In HSE06, where we tested it, that leaves an error of about 2 meV per atom in an insulator, and up to 20 in a metal. Where both functionals give a crystal no moments and a gap of over 0.15 eV, and r²SCAN shows that the coarser mesh displaces its structure, that is corrected in the same way."}, "structure": {"cell": {"a": 7.214, "c": 25.67}, "sites": [["Ba", "4f", 0.2465, 0.2465, 0], ["Ba", "8j", 0.2659, 0.2659, 0.1819], ["Zr", "8j", 0.2514, 0.2514, 0.4002], ["S", "4e", 0, 0, 0.1144], ["S", "4e", 0, 0, 0.4186], ["S", "4g", 0.2036, 0.7964, 0], ["S", "8h", 0, 0.5, 0.0962], ["S", "8j", 0.2127, 0.2127, 0.3028]], "relaxed_in": "B3LYP", "starting_structure": "a measured one from the Crystallography Open Database", "before_relaxation": {"space_group": "P4_2/mnm", "cell": {"a": 7.057, "c": 25.371}, "sites": [["Ba", "4f", 0.2462, 0.2462, 0], ["Ba", "8j", 0.2605, 0.2605, 0.1815], ["Zr", "8j", 0.2503, 0.2503, 0.4002], ["S", "4e", 0, 0, 0.1089], ["S", "4e", 0, 0, 0.4159], ["S", "4g", 0.2141, 0.7859, 0], ["S", "8h", 0, 0.5, 0.0955], ["S", "8j", 0.2218, 0.2218, 0.302]]}}, "values": {"volume_Å3_per_atom": 27.83, "density_g_per_cm3": 4.07, "formation_energy_eV_per_atom": -2.174, "band_gap_eV": 2.11, "least_direct_gap_eV": 2.2, "magnetic_order": "none"}, "measured": ["Measured at 153 K: a = 7.057 Å and c = 25.371 Å (Hung et al., Acta Crystallographica C, 1997; COD 2006288). The relaxed volume is 5.7% larger. In the measured cell, the relaxed fractional coordinates put every atom within 0.14 Å of its measured place."], "notes_on_the_results": {"notes": ["Relaxed Ba₃Zr₂S₇: space group P4_2/mnm, 48 atoms in the primitive cell, 27.83 Å³ per atom, 4.07 g/cm³", "Neighbours: Ba1 has 12 S at 3.26 to 3.98 Å [distorted BaS₁₂ cuboctahedron]. Ba2 has 9 S (7 at 3.15 to 3.51 and 2 at 4.01 Å). Zr has 6 S at 2.53 to 2.61 Å [ZrS₆ octahedron]. S1 and S3 have 2 Zr at 2.56 to 2.60 Å (160 to 163° apart) and 4 Ba (2 at 3.22 to 3.26 and 2 at 3.87 to 3.98 Å). S2 and S4 have 2 Zr at 2.55 to 2.61 Å (159 to 176° apart) and 4 Ba at 3.33 to 3.55 Å. S5 has 1 Zr at 2.53 Å and 5 Ba (1 at 3.15, 2 at 3.25 and 2 at 4.01 Å).", "Formation energy: −2.174 eV per atom, from bcc Ba (space group Im-3m), hcp Zr (space group P6_3/mmc) and orthorhombic S₈ (space group Fddd).", "Magnetism: no moments.", "r²SCAN had relaxed the crystal to 26.95 Å³ per atom.", "Band gap (B3LYP): 2.11 eV, indirect, from M to Γ. The least direct gap is 2.20 eV, at Γ. On this structure r²SCAN's gap is 1.17 eV, and its least direct gap is 1.28 eV."]}, "run_times": {"this_calculation": ["The learned potential PET-MAD, first guess at the structure, which DFT may not use (48 atoms): 22 s on 4 vCPUs (AMD EPYC).", "r²SCAN single point, 3 runs (48 atoms): from 13 s (32 k-points) to 28 s (16 k-points, spin-polarised) on 16 vCPUs, summing to 63 s.", "r²SCAN single point (48 atoms, 9 k-points): 17 s on 4 vCPUs (AMD EPYC).", "r²SCAN relaxation (48 atoms, 16 k-points, 5 steps): 18 s on 16 vCPUs (AMD EPYC).", "B3LYP relaxation (48 atoms, 9 k-points, 6 steps): 2.9 min on 32 vCPUs (Intel Xeon).", "r²SCAN single point with band energies, 2 runs (48 atoms, 16 k-points): 31 s (bands at 26 k-points) and 34 s (bands at 12 k-points) on 16 vCPUs (AMD EPYC).", "B3LYP single point with band energies (48 atoms, 9 k-points, bands at 2 k-points): 44 s on 32 vCPUs (AMD EPYC).", "Together these used 2.6 vCPU-hours."]}}